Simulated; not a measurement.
{"formula": "PbBr2", "space_group": "Pnma", "property": "Bader charges", "method": {"name": "r²SCAN+rVV10, with Bader's analysis of the density", "program": "our DFT code", "known_error": "In our tests on over 100 crystals, our DFT code's and VASP's mean charges of an element differed by 0.01 e in the median, and by about 0.3 e at most, in perchlorates, where our DFT code's match a calculation with all the electrons."}, "notes": ["A Bader charge is not an oxidation state: in a salt it's usually smaller, and in an alloy it also counts how the atoms share the space.", "Our own script averages the atoms' charges, and gives any maximum of the density on a bond between two like atoms of a non-metal or metalloid to those atoms.", "The values leave out spin–orbit coupling.", "The remaining notes are on the crystal's structure and ground state.", "Without spin–orbit coupling, the gap in r²SCAN+rVV10 of a halide of Tl or Pb is typically about 10% too narrow.", "With spin–orbit coupling a gap in r²SCAN+rVV10 is usually too narrow, so it needn't be nearer the real one than the gap without."], "values": {"mean_charges_e": {"Pb": 1.24, "Br": -0.62}, "mean_basin_volumes_Å3": {"Pb": 24.8, "Br": 32.9}}, "structure": {"cell": {"a": 8.005, "b": 4.725, "c": 9.581}, "sites": [["Pb", "4c", 0.2344, 0.25, 0.0896], ["Br", "4c", 0.0172, 0.25, 0.8384], ["Br", "4c", 0.1419, 0.25, 0.4206]], "relaxed_in": "r²SCAN+rVV10", "starting_structure": "a calculated one from the Materials Project"}, "ground_state": {"method": "r²SCAN+rVV10", "program": "our DFT code", "energy_above_hull_meV_per_atom": 0, "magnetic_order": "none"}, "run_times": {"this_property": ["Our DFT code, r²SCAN+rVV10 single point with Bader charges (12 atoms, 108 k-points): 22 s on 4 vCPUs (AMD EPYC)."]}}